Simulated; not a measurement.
{"formula": "La2Rh3PdAs4", "space_group": "P-4m2", "property": "Bader charges", "method": {"name": "r²SCAN, with Bader's analysis of the density", "program": "our DFT code", "known_error": "In our tests on over 100 crystals, our DFT code's and VASP's mean charges of an element differed by 0.01 e in the median, and by about 0.3 e at most, in perchlorates, where our DFT code's match a calculation with all the electrons."}, "notes": ["Sites are numbered by element in the order of the structure's list, and are given only where an element's atoms differ by 0.05 e or more.", "A Bader charge is not an oxidation state: in a salt it's usually smaller, and in an alloy it also counts how the atoms share the space.", "Our own script averages the atoms' charges, and gives any maximum of the density on a bond between two like atoms of a non-metal or metalloid to those atoms.", "Electrons between the atoms, as in an electride, count as an atom's unless the density has a maximum there."], "caution": "The crystal's structure or ground state is in some doubt; see the notes after the results.", "values": {"mean_charges_e": {"La": 1.61, "Rh": -0.5, "Pd": -0.36, "As": -0.34}, "charges_of_unlike_sites_e": {"Rh1": -0.41, "Rh2": -0.54, "As1": -0.26, "As2": -0.26, "As3": -0.43}, "mean_basin_volumes_Å3": {"La": 20.9, "Rh": 18.4, "Pd": 18.4, "As": 18.3}}, "structure": {"cell": {"a": 4.389, "c": 9.805}, "sites": [["La", "2g", 0, 0.5, 0.2542], ["Rh", "1a", 0, 0, 0], ["Rh", "2g", 0, 0.5, 0.6127], ["Pd", "1b", 0.5, 0.5, 0], ["As", "1c", 0.5, 0.5, 0.5], ["As", "1d", 0, 0, 0.5], ["As", "2g", 0, 0.5, 0.8636]], "relaxed_in": "r²SCAN", "starting_structure": "a calculated one from the Alexandria database"}, "ground_state": {"method": "r²SCAN", "program": "our DFT code", "energy_above_hull_meV_per_atom": 18, "magnetic_order": "ferromagnetic", "kind_of_order_is_decided_in_this_method": false}, "notes_on_the_results": {"notes": ["The remaining notes are on the crystal's structure and ground state.", "The magnetic order is undecided, since the lowest states are too close to rank with confidence. DFT often gives a metal weak moments that the real one lacks, so this one's may not be real."]}, "run_times": {"this_property": ["Our DFT code, r²SCAN single point with Bader charges (10 atoms, 486 k-points, spin-polarised): 71 s on 16 vCPUs (AMD EPYC)."]}}